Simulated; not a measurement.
{"formula": "Sb3Te", "space_group": "Cmcm", "property": "electric field gradients and quadrupole couplings", "method": {"name": "r²SCAN+rVV10", "program": "dft", "known_error": "In our tests on 74 crystals, 83 quadrupole couplings of various elements lay typically 10% from the measured ones, and within 25% four times in five, though small ones can be far off."}, "notes": ["The gradients are for atoms at rest. Vzz is the tensor's principal value of largest size. A coupling is the size of eQVzz/h, for the isotope's tabulated quadrupole moment Q (Stone, IAEA, INDC(NDS)-0833, 2021). A site's number counts its element's sites in the structure's order.", "Spin–orbit coupling is left out, which can move the gradients at and beside Sb and Te. In our tests it moved some heavy elements' by next to nothing, and Bi's in Bi₂Se₃ by over half."], "caution": "Some of these results are doubtful; see the notes after them.", "structure": {"cell": {"a": 8.911, "b": 8.964, "c": 6.134}, "sites": [["Sb", "4c", 0, 0.0183, 0.25], ["Sb", "8g", 0.2395, 0.24, 0.25], ["Te", "4c", 0, 0.4983, 0.25]], "relaxed_in": "r²SCAN+rVV10", "starting_structure": "a calculated one from the Alexandria database"}, "values": {"sites": {"Sb1": {"Vzz_1e21_V_per_m2": -4.45, "asymmetry": 0.09, "Vzz_axis": "along b", "isotope": "121Sb", "quadrupole_coupling_size_MHz": 58.4, "highest_NQR_line_MHz": 17.5}, "Sb2": {"Vzz_1e21_V_per_m2": 10.0, "asymmetry": 0.44, "Vzz_axis": "towards a neighbouring Te", "isotope": "121Sb", "quadrupole_coupling_size_MHz": 132, "highest_NQR_line_MHz": 38.1}, "Te": {"Vzz_1e21_V_per_m2": 13.5, "asymmetry": 0.08}}}, "ground_state": {"method": "r²SCAN+rVV10", "program": "dft", "energy_above_hull_meV_per_atom": 93, "magnetic_order": "none"}, "notes_on_the_results": {"notes": ["At Sb1, a coarser mesh of k-points changes the gradient by 15%.", "By Löwdin's projections, Sb1's p orbital along the axis of Vzz holds 1.10 electrons, and the two across it 1.05 each on average; Sb2's p orbital along the axis of Vzz holds 1.02 electrons, and the two across it 1.06 each on average. These counts move charge from anions to cations, so they compare only between sites with like neighbours, and to about 0.03 electron. In our tests an imbalance of under 0.2 electron followed the gradient poorly.", "At Te, a coarser mesh of k-points may change the gradient by up to a quarter, or by 0.04 × 10²¹ V/m² where it is small."]}, "run_times": {"this_property": ["r²SCAN+rVV10 single point with electric field gradients, 2 runs (8 atoms): 13 s (800 k-points) and 29 s (1,600 k-points) on 16 vCPUs (AMD EPYC).", "r²SCAN+rVV10 single point (8 atoms, 360 k-points): 11 s on 16 vCPUs (AMD EPYC).", "Together these used 14 vCPU-minutes."]}}